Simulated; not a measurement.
{"formula": "Sr3RhTi2O9", "space_group": "P4/mmm", "property": "magnetic ordering temperature, exchange couplings and magnons", "method": {"name": "r²SCAN linear response, with a classical Monte Carlo", "program": "The DFT code and UppASD 6.0.2", "known_error": "Our tests had too few crystals with such spins to give its error, but a weak ferromagnet's temperature can be over ten times too high."}, "notes": ["These values belong to the calculated collinear order, which may well not be the real one, and another order would have others.", "The spins are turned slightly, with all the electrons free to relax, and the energy is mapped on E = −Σ J e·e over pairs of unit vectors, so a positive J favours parallel spins.", "The response is on a k-mesh of 486 points, with 162 empty bands and a smearing of 0.1 eV.", "The Curie–Weiss temperature is much rougher than an ordering temperature, and can have the wrong sign where couplings compete.", "A coupling's neighbours are the number of such pairs that an atom of its first site has, on average.", "An element's sites are numbered as they come in the structure.", "The remaining notes are on the crystal's structure and ground state.", "Without a U, r²SCAN can turn an insulating oxide or halide with moments into a metal.", "r²SCAN can give a metal moments that are too large, or that the real one lacks, and can choose the wrong order."], "caution": "Some of these results are doubtful; see the notes after them.", "structure": {"cell": {"a": 3.913, "c": 11.739}, "sites": [["Sr", "1a", 0, 0, 0], ["Sr", "2g", 0, 0, 0.3315], ["Rh", "1d", 0.5, 0.5, 0.5], ["Ti", "2h", 0.5, 0.5, 0.166], ["O", "1c", 0.5, 0.5, 0], ["O", "2e", 0, 0.5, 0.5], ["O", "2h", 0.5, 0.5, 0.3307], ["O", "4i", 0, 0.5, 0.1653]], "relaxed_in": "r²SCAN", "starting_structure": "a calculated one, made by putting other elements into a structure from the Materials Project or the Crystallography Open Database and relaxing it with the learned potential PET-OMat"}, "values": {"curie_temperature_K": 280, "mean_field_temperature_K": 699, "curie_weiss_temperature_K": 699, "model_keeps_the_order": true, "magnon_bandwidth_meV": 738, "mean_spins_with_what_they_induce_μB": {"Rh": 1.11}, "chief_couplings": [{"pair": "Rh–Rh", "distance_Å": 3.91, "neighbours": 4, "J_meV": 52.8}, {"pair": "Rh–Rh", "distance_Å": 5.53, "neighbours": 4, "J_meV": -12.1}, {"pair": "Rh–Rh", "distance_Å": 7.83, "neighbours": 4, "J_meV": 6.5}, {"pair": "Rh–Rh", "distance_Å": 11.74, "neighbours": 4, "J_meV": -0.31}, {"pair": "Rh–Rh", "distance_Å": 11.74, "neighbours": 2, "J_meV": -0.02}]}, "ground_state": {"method": "r²SCAN", "program": "dft", "energy_above_hull_meV_per_atom": 20, "magnetic_order": "ferromagnetic", "kind_of_order_is_decided_in_this_method": false}, "notes_on_the_results": {"notes": ["An oxide or a halide without a gap is often a false metal, whose couplings can be far from the real crystal's.", "In this calculation it is a metal. The moment on O2 (0.17 μB) counts as induced, and not as a spin.", "All of one atom's couplings add up to: Rh +181 meV. The model fades them out between 7 and 14 Å, and each sum is of the faded ones, though the chief couplings are given whole.", "This order isn't quite stable in the model, but cooling it in UppASD finds nothing that is lower by a thousandth of its energy.", "In one direction its order has next to no stiffness, since its layers or chains are hardly coupled or since couplings cancel, and a lone layer or chain of such spins never quite orders. So the Monte Carlo's figure is only an estimate: the temperature at which the order spreads across the finite sample that was simulated, or across one of its layers. Whether and where the real crystal orders would depend on its anisotropy and on quantum fluctuations, which are left out. In at least one direction its spins are joined only by pairs over 10.5 Å apart, whose couplings the model mostly or wholly fades out, so the metal's own may be stronger.", "The magnons are from linear spin-wave theory without anisotropy, and some spins twist almost freely, at least in one direction, so no stiffness is given for the long waves. The higher magnons would be broadened by the electrons' spin flips. The model holds these small moments at a fixed size, so its magnons may be far off.", "Moments this small change their size as they turn, which the model leaves out, so the temperatures may be wrong by a factor of two or more.", "The remaining notes are on the crystal's structure and ground state.", "Another structure of this formula, one from Alexandria in space group P-3m1, lies 20 meV per atom below the crystal.", "The magnetic order is undecided, since the lowest states are too close to rank with confidence.", "The ground state leaves out spin–orbit coupling, which is strong on Rh, and can change or remove the moments, and with them the order and any gap."]}, "run_times": {"this_property": ["r²SCAN single point (15 atoms, 100 k-points, spin-polarised, light settings): 6 s on 4 vCPUs (AMD EPYC).", "r²SCAN single point with exchange couplings (15 atoms, 486 k-points, spin-polarised): 3.8 min on 16 vCPUs (AMD EPYC).", "UppASD, classical Heisenberg Monte Carlo temperature scan with the model's ground state and spin waves (1 spin and 27 couplings per cell, supercells of some thousands of spins): 52 s on 16 vCPUs (AMD EPYC).", "Together these used 75 vCPU-minutes."]}}